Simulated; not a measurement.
{"property": "binding of a point defect to a dislocation", "host": "GaP", "host_structure": "zinc-blende", "dislocation": "30° Shockley partial", "burgers_vector": "1/6⟨112⟩, 2.23 Å long", "line": "⟨110⟩", "glide_plane": "{111}", "core": "P core", "form": "glide set, with its core atoms paired along the line", "defect": "Sb in place of P", "series": ["Substitutes for P, and its vacancy, at the 30° Shockley partial (P core) in GaP, by defect", "Sb in place of P at the dislocations of GaP, by dislocation"], "definition": "The defect's energy in the perfect crystal less that at its best place found at the core, each over the same cell without it, so that a positive value means attraction. The defect is defined by the atoms added and removed, and may take any shape. The main value has the Fermi level at the middle of each method's own gap, and on each side the charge that HSE06 makes stable there, among those found. The cores' own bands keep their filling.", "cell": "A periodic cell of 576 atoms, 15.4 Å long along the line, has two straight dislocations of opposite sign, joined by a ribbon of intrinsic stacking fault. Each lies 19 Å from the nearest other, and the cell was strained to cancel its mean stress, except along the line. The two cores are chemically unlike, and can carry opposite charges, which shifts each one's electrostatic potential. One dislocation takes the defect.", "method": "Plane-wave PAW DFT in our DFT code, at 0 K, with no vibrations or spin–orbit coupling. Every run has a cutoff of 330 eV (the middle of its fade, and below the program's default for many elements) and Gaussian smearing of 0.01 eV. r²SCAN relaxed the structures, at its own lattice. The values in HSE06 and a dielectric-dependent r²SCAN hybrid (10.7% exact exchange, which is 1/ε∞ in r²SCAN) are single points on those. Each supercell's energy follows our DFT code's search for lower electronic states, magnetic ones included. The reference is a perfect supercell of 576 atoms with the same length along the line. Forces are under 0.02 eV/Å, at the k-point (¼, ¼, ¼). Charged cells have Kumagai and Oba's correction, with r²SCAN's static permittivity (a mean of 11.4), and the two cells are aligned by the potential at the atoms farthest from the cores. A charge counts only where our own test finds its carriers bound to the defect, and not spread through the cell or along a core. A carrier that only a hybrid's own relaxation would trap is missed.", "search": "At the core the learned potential PET-MAD made 62 relaxations, from unlike sites and from random leaps. At each charge of the main search another learned potential relaxed 42 starts. DFT relaxed 15 structures: the lowest of those and some sites picked for their strain or bonding, and at other charges its own lowest and some with a bond opened. The perfect crystal was searched likewise, with 3 in DFT.", "known_errors": "This kind of calculation missed its small check against measurements. In Si, r²SCAN binds neutral O 44% and neutral B 90% more strongly than measured, and neutral Au 53% more weakly, though measurements average over sites. A weaker check of sites, mostly against images of nitride alloys, passed with 9 of 10: in eight cases in GaN, AlN and diamond (four from one experiment) r²SCAN puts the solute on the observed side of the core, as its size alone would, and in GaN it picks the dislocation that gathers more Al, but not the one that gathers more Mg. Binding energies in other hosts, and the charge levels, are unchecked. In 15 repeats, a cell with 1.8 times the atoms changed r²SCAN's binding by 0.025 eV (3%) on average, and by up to 0.08 eV (20%) for a charged dopant in GaAs. In 5, a longer line changed it by 0.016 eV (1%) on average. In 29 random cases, two searches from different seeds, one twice as wide and neither with exchanges of atoms, gave main values within 0.05 eV in 25. For a vacancy and an interstitial in SiC they differed by 0.6 and 0.7 eV (19 and 66%). In 6 cases the energy at some charge differed by over 0.1 eV, so the other charges and the levels are less sure. On 67 bindings in 14 semiconductors, r²SCAN in VASP differed by 0.024 eV (2%) on average, and at most by 0.18 eV (43%), for Cu in InP. That leaves out five in which VASP ended in another spin state, and those in which it gave no value. In 58 tests of r²SCAN, PBEsol and RPBE on small cells, these settings gave forces within 0.5% of those at 600 eV with the default cores.", "charge": {"at_the_core": 0, "in_the_perfect_crystal": 0}, "binding_energy_eV": {"r²SCAN": 0.35, "HSE06": 0.34, "dielectric-dependent r²SCAN hybrid": 0.35}, "by_charge": {"+2": {"r²SCAN at the core": "changes the other dislocation's bonds, probably by passing carriers to it", "r²SCAN in the perfect crystal": "leaves holes in a band"}, "0": {"r²SCAN at the core": "4 Ga at 2.58–2.61 Å, 0.0 μB", "r²SCAN in the perfect crystal": "4 Ga at 2.55–2.56 Å, 0.0 μB", "binding_eV": {"r²SCAN": 0.35, "HSE06": 0.34}}, "−2": {"r²SCAN at the core": "3 Ga + 1 P at 2.54–2.62 Å, 0.0 μB", "r²SCAN in the perfect crystal": "leaves electrons in a band"}}, "charge_levels": {"about": "Transitions between the charges that count, in eV above the perfect crystal's valence edge, so with no shallow, hydrogen-like ones. HSE06 has only the charges that r²SCAN makes stable, or nearly so, in or near its gap, at the core or in the crystal. The core's are given only within the window in which the clean core stays neutral, as judged by the clean array's bands and by opening a bond to trap two carriers.", "r²SCAN": {"crystal's_gap": 1.85, "in_the_perfect_crystal": "none found", "window": [0.29, 1.0], "at_the_core": {"0/−2": 0.97}, "binding_eV_with_the_Fermi_level_at_the_window's_ends": [0.35]}, "HSE06": {"crystal's_gap": 2.23, "in_the_perfect_crystal": "none found", "window": [0.36, 1.34], "at_the_core": {"0/−2": 1.31}, "binding_eV_with_the_Fermi_level_at_the_window's_ends": [0.34]}}, "by_place": {"about": "r²SCAN's binding at each unlike place that it relaxed, with the charge 0 there and in the perfect crystal.", "columns": ["x from the core's middle (Å)", "y", "the clean site's volume (% over the crystal's)", "nearest atoms", "binding (eV)"], "rows": [[-1.8, 2.5, 6.4, "4 Ga at 2.58–2.61 Å", 0.35], [-0.2, -0.8, 1.3, "3 Ga + 1 P at 2.54–2.62 Å", 0.31], [-0.2, -0.8, 0.5, "3 Ga + 1 P at 2.53–2.62 Å", 0.31], [9.4, 8.8, 0.0, "4 Ga at 2.55–2.56 Å", 0.01, "between the dislocations"], [1.0, -4.0, -5.2, "4 Ga at 2.51–2.54 Å", -0.37]]}, "structures_in_r²SCAN": {"about": "Of the main states. Atoms are given in Å from the guest, with z along the line, and at the core y normal to {111}. The crystal's nearest neighbours are 2.36 Å apart. A Löwdin charge depends on its basis, and suits only a comparison of the two places.", "clean_core": {"period_ang": 7.71, "in_7.71_ang_of_line": {"rings_of_3_4_5_or_7_atoms": {"5": 3}, "atoms_without_their_four_usual_neighbours": {"P bonded to 3 Ga and 1 P": 2}}, "shortest_and_longest_bonds_ang": {"Ga–P": [2.31, 2.46], "P–P": [2.26, 2.26]}, "least_and_greatest_bond_angle_deg": [90, 126]}, "at_the_core": {"ang_from_the_core's_middle": 3.1, "side": "away from the extra half-plane (stretched)", "clean_site's_Voronoi_volume_percent_over_the_crystal's": 6.4, "clean_site's_neighbours": {"Ga": 4}, "nearest_atoms": "4 Ga at 2.58–2.61 Å", "ang_off_its_site": 0.04, "host_atoms_that_moved_over_0.3_bonds": 0, "Lowdin_charge_e": 0.19, "moment_added_to_the_cell_muB": 0.0, "atoms": ["Sb 0.00 0.00 0.00", "Ga -1.28 0.89 2.06", "Ga -0.34 -2.50 -0.56", "Ga -1.29 0.89 -2.07", "Ga 2.45 0.80 0.38", "P -1.37 -3.18 1.49", "P 3.50 0.00 -1.53", "P -0.08 0.02 -3.89", "P -1.17 3.23 -1.86", "P -0.08 0.02 3.91", "P 2.28 3.17 0.32", "P -3.49 0.05 1.88", "P -1.15 3.23 2.04", "P -3.52 0.06 -2.02", "P 1.70 -3.36 -1.56", "Ga 2.22 0.76 -3.50", "P 3.48 -0.02 2.41", "Ga -0.46 -2.31 3.52"]}, "in_the_perfect_crystal": {"nearest_atoms": "4 Ga at 2.55–2.56 Å", "ang_off_its_site": 0.0, "host_atoms_that_moved_over_0.3_bonds": 0, "Lowdin_charge_e": 0.22, "moment_added_to_the_cell_muB": 0.0, "relaxation_volume_from_the_cell's_pressure_ang3": 14.6, "atoms": ["Sb 0.00 0.00 0.00", "Ga -1.21 0.85 2.08", "Ga -1.21 0.85 -2.08", "Ga 0.00 -2.56 0.00", "Ga 2.41 0.85 0.00", "P 0.00 0.00 3.90", "P 0.00 0.00 -3.90", "P 3.39 0.00 1.95", "P 1.13 -3.20 1.95", "P 3.39 0.00 -1.95", "P 1.13 -3.20 -1.95", "P 2.26 3.19 0.00", "P -2.26 -3.20 0.00", "P -1.13 3.20 1.96", "P -1.13 3.20 -1.96", "P -3.39 0.00 1.96", "P -3.39 0.00 -1.96"]}}, "run_times": ["r²SCAN relaxation of the host alone in the dipole's cell, with a search for lower electronic states, in our DFT code (576 atoms): 46 s on one H200.", "a search of a defect's sites and shapes, with the learned potential PET-MAD, 2 runs (576 atoms): 164 to 187 s each on 16 vCPUs (Intel Xeon).", "r²SCAN relaxation of the defect in the dipole's cell, with a search for lower electronic states, in our DFT code, 15 runs (576 atoms): 43 to 74 s each on one H100.", "relaxations with a learned potential, and not DFT, 6 runs (576 atoms): 4 to 9 s each on one shared H100.", "r²SCAN relaxation of the host after the guest has left, in the dipole's cell, with a search for lower electronic states, in our DFT code, 2 runs (576 atoms): 56 to 63 s each on one H100.", "HSE06 single point of the defect in the dipole's cell, with a search for lower electronic states, in our DFT code, 2 runs (576 atoms): 89 to 90 s each on one H100.", "HSE06 single point of the host alone in the dipole's cell, with a search for lower electronic states, in our DFT code (576 atoms): 86 s on one H100.", "r²SCAN relaxation of carriers that the clean core traps, in the dipole's cell, with a search for lower electronic states, in our DFT code, 2 runs (576 atoms): 45 to 58 s each on one H200.", "HSE06 single point of carriers that the clean core traps, in the dipole's cell, with a search for lower electronic states, in our DFT code (576 atoms): 82 s on one H200.", "dielectric-dependent r²SCAN hybrid single point of the defect in the dipole's cell, with a search for lower electronic states, in our DFT code (576 atoms): 118 s on one H100.", "dielectric-dependent r²SCAN hybrid single point of the host alone in the dipole's cell, with a search for lower electronic states, in our DFT code (576 atoms): 116 s on one H200.", "r²SCAN relaxation of the host alone in the perfect supercell, with a search for lower electronic states, in our DFT code (576 atoms): 35 s on one H200.", "r²SCAN relaxation of the defect in the perfect supercell, with a search for lower electronic states, in our DFT code, 3 runs (576 atoms): 42 to 52 s each on one H100.", "HSE06 single point of the defect in the perfect supercell, with a search for lower electronic states, in our DFT code (576 atoms): 90 s on one H100.", "HSE06 single point of the host alone in the perfect supercell, with a search for lower electronic states, in our DFT code (576 atoms): 79 s on one H200.", "dielectric-dependent r²SCAN hybrid single point of the defect in the perfect supercell, with a search for lower electronic states, in our DFT code (576 atoms): 122 s on one H100.", "dielectric-dependent r²SCAN hybrid single point of the host alone in the perfect supercell, with a search for lower electronic states, in our DFT code (576 atoms): 112 s on one H200."]}